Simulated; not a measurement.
{"formula": "La3Ni2Ru", "space_group": "P4/mmm", "property": "electric field gradients and quadrupole couplings", "method": {"name": "r²SCAN", "program": "our DFT code", "known_error": "In our tests on 74 crystals, 83 quadrupole couplings of various elements lay typically 10% from the measured ones, and within 25% four times in five, though small ones can be far off."}, "notes": ["The gradients are for atoms at rest. Vzz is the tensor's principal value of largest size. A coupling is the size of eQVzz/h, for the isotope's tabulated quadrupole moment Q (Stone, IAEA, INDC(NDS)-0833, 2021). A site's number counts its element's sites in the structure's order.", "The gradient at Ni is less sure than the known error says. In our repeats of gradients over 0.3 × 10²¹ V/m² that passed our other checks, our DFT code's and VASP's sizes differed by over a quarter at 17 of 48 sites of Ni and 12 of 44 of Ir, against 4% of all others."], "caution": "Some of these results are doubtful; see the notes after them.", "structure": {"cell": {"a": 3.514, "c": 10.755}, "sites": [["La", "1a", 0, 0, 0], ["La", "2g", 0, 0, 0.3338], ["Ni", "2h", 0.5, 0.5, 0.1593], ["Ru", "1d", 0.5, 0.5, 0.5]], "relaxed_in": "r²SCAN", "starting_structure": "a calculated one from the Alexandria database"}, "values": {"sites": {"La1": {"Vzz_1e21_V_per_m2": -1.48, "asymmetry": 0.0, "Vzz_axis": "along c", "isotope": "139La", "quadrupole_coupling_size_MHz": 7.37, "highest_NQR_line_MHz": 1.58}, "La2": {"Vzz_1e21_V_per_m2": -1.97, "asymmetry": 0.0, "Vzz_axis": "along c", "isotope": "139La", "quadrupole_coupling_size_MHz": 9.81, "highest_NQR_line_MHz": 2.1}, "Ni": {"Vzz_1e21_V_per_m2": -0.2, "asymmetry": 0.0, "isotope": "61Ni", "quadrupole_coupling_size_MHz": 0.8, "highest_NQR_line_MHz": 0.4}, "Ru": {"Vzz_1e21_V_per_m2": 3.0, "asymmetry": 0.0, "isotope": "101Ru", "quadrupole_coupling_size_MHz": 33.4, "highest_NQR_line_MHz": 10.0}}}, "ground_state": {"method": "r²SCAN", "program": "our DFT code", "energy_above_hull_meV_per_atom": 123, "magnetic_order": "none"}, "repeats": [{"of": "a calculation of field gradients", "report": ["Electric field gradients at La, by VASP in r²SCAN, for the crystal at rest. Vzz is the tensor's principal value of largest size, in 10²¹ V/m², and η its asymmetry. C_Q is the size of eQVzz/h, for ¹³⁹La, which has spin 7/2 and Q = +206 mb. Every atom is held where it was in our DFT code's calculation of the field gradients.", "La1: Vzz = −1.45 along c and η = 0, so ¹³⁹La has C_Q = 7.23 MHz and its highest NQR line at 1.55 MHz. A coarser mesh of k-points changes it by 6%.", "La2: Vzz = −1.88 along c and η = 0, so ¹³⁹La has C_Q = 9.34 MHz and its highest NQR line at 2.00 MHz.", "Of these sites La2 counts, since its gradient is the largest.", "Vzz at other sites: Ni −0.20, Ru +3.32.", "In our tests in r²SCAN, gradients of over 10²¹ V/m² differed between the two codes by 2.5% in the median, and by 14% or more at one site in ten.", "The number of sites follows from the structure, which the repeat holds, so it isn't checked."]}], "notes_on_the_results": {"notes": ["At La1, a coarser mesh of k-points changes the gradient by 6%.", "At Ni and Ru, a coarser mesh of k-points may change the gradient by up to a quarter, or by 0.04 × 10²¹ V/m² where it is small."]}, "run_times": {"this_property": ["Our DFT code, r²SCAN single point with electric field gradients (6 atoms, 2,890 k-points): 17 s on 16 vCPUs (Intel Xeon).", "Our DFT code, r²SCAN single point with electric field gradients (6 atoms, 1,296 k-points): 40 s on 4 vCPUs (Intel Xeon).", "Together these used 7.2 vCPU-minutes."]}}